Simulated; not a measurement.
{"formula": "SrPd3B", "space_group": "I4mm", "property": "electric field gradients and quadrupole couplings", "method": {"name": "r²SCAN", "program": "our DFT code", "known_error": "In our tests on 74 crystals, 83 quadrupole couplings of various elements lay typically 10% from the measured ones, and within 25% four times in five, though small ones can be far off."}, "notes": ["The gradients are for atoms at rest. Vzz is the tensor's principal value of largest size. A coupling is the size of eQVzz/h, for the isotope's tabulated quadrupole moment Q (Stone, IAEA, INDC(NDS)-0833, 2021). A site's number counts its element's sites in the structure's order."], "caution": "Some of these results are doubtful; see the notes after them.", "values": {"sites": {"Sr": {"Vzz_1e21_V_per_m2": -1.78, "asymmetry": 0.0, "isotope": "87Sr", "quadrupole_coupling_size_MHz": 13.1, "highest_NQR_line_MHz": 2.18}, "Pd1": {"Vzz_1e21_V_per_m2": -10.3, "asymmetry": 0.0, "isotope": "105Pd", "quadrupole_coupling_size_MHz": 164, "highest_NQR_line_MHz": 49.3}, "Pd2": {"Vzz_1e21_V_per_m2": 5.12, "asymmetry": 0.57, "isotope": "105Pd", "quadrupole_coupling_size_MHz": 81.6, "highest_NQR_line_MHz": 23.2}, "B": {"Vzz_1e21_V_per_m2": -0.64, "asymmetry": 0.0, "Vzz_axis": "along c (towards a neighbouring Pd)", "isotope": "11B", "quadrupole_coupling_size_MHz": 0.63, "highest_NQR_line_MHz": 0.315}}}, "structure": {"cell": {"a": 4.089, "c": 9.897}, "sites": [["Sr", "2a", 0, 0, 0], ["Pd", "2a", 0, 0, 0.4505], ["Pd", "4b", 0, 0.5, 0.2438], ["B", "2a", 0, 0, 0.6618]], "relaxed_in": "r²SCAN", "starting_structure": "a calculated one from the Alexandria database"}, "ground_state": {"method": "r²SCAN", "program": "our DFT code", "energy_above_hull_meV_per_atom": 91, "magnetic_order": "none"}, "notes_on_the_results": {"notes": ["By Löwdin's projections, B's p orbital along the axis of Vzz holds 0.87 electrons, and the two across it 0.75 each on average. These counts move charge from anions to cations, so they compare only between sites with like neighbours, and to about 0.03 electron. In our tests an imbalance of under 0.2 electron followed the gradient poorly.", "The gradient at Pd1 and Pd2 is what is left of large parts that cancel. In our repeats of gradients over 0.3 × 10²¹ V/m² that passed our other checks, our DFT code's and VASP's sizes differed by over a quarter at 3 of 36 sites of Pd and 12 of 55 of Pt.", "At Sr, Pd1 and Pd2, a coarser mesh of k-points may change the gradient by up to a quarter, or by 0.04 × 10²¹ V/m² where it is small."]}, "run_times": {"this_property": ["Our DFT code, r²SCAN single point with electric field gradients, 2 runs (5 atoms): 22 s (2,304 k-points) and 36 s (4,800 k-points) on 4 vCPUs (Intel Xeon).", "Our DFT code, r²SCAN single point (5 atoms, 1,125 k-points): 17 s on 4 vCPUs (Intel Xeon).", "Together these used 5.0 vCPU-minutes."]}}